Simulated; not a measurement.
{"material": "amorphous SiO₂/largely crystalline HfO₂ with an oxide layer of 75% Lu and 25% Sc", "family": "dipole layers between amorphous silica and largely crystalline hafnia", "design": {"dopant": "Sc", "codopant": "Lu", "share": 75}, "added_cations_1e14_per_cm2": {"Lu": 5.44, "Sc": 1.81}, "method": "Learned potentials made this structure. NEP89 quenched the two films, and PET-MAD relaxed them, and then, with every mass set to 25 u, melted the middle of the stack at 5000 K, held it at 3200 K for 4.5 ps, cooled it to 1400 K in 9 ps and then to 100 K, and relaxed it. r²SCAN at 500 eV (PAW, Γ point, dipole correction) then relaxed it for up to 12 steps, towards 0.12 eV/Å. Atoms tagged 0 stayed where the potentials put them, and those tagged 2 moved as one body. The undoped stacks' and crystalline oxides' values were calculated beforehand in the DFT code, with the same PAW files. A threshold shift is the vacuum step of a blank, which is the same stack with a layer of HfO₂, less this stack's.", "check_against_measurements": "This method missed its check: for six elements, differences between mean shifts were 0.32 V off, where 0.25 was allowed and predicting no change gives 0.44. That supports a large change's direction, and not its size. The other quantities are unchecked. No measured shift was compared for Lu. Measured with Sc alone, in other stacks: −0.05 V for a whole film of its oxide, with fixed charge taken out (Adachi et al., ECS Transactions 11(4), 157, 2007).", "limits": "There is no silicon channel, gate metal or fixed charge, and the layer was put at the interface by hand. The potentials have no explicit long-range electrostatics. PET-MAD's energies favour large dipoles more than r²SCAN's do, so it probably exaggerates differences between layers. The slab's free faces can set its gap. The melt's height is fixed by an assumed volume for each oxide, which the added thickness mostly repeats.", "note": "This is one small glass. Its step scatters from glass to glass by 0.6 to 1.2 V, depending on the layer, so only the mean of many is a prediction. A state's shares are as the DFT code divides it among the atoms, and another division would give other shares.", "zero_of_the_shifts": "The blank only adds HfO₂ to HfO₂, which should shift nothing, yet its vacuum step lies 0.26 ± 0.05 V from that of the stack with no layer, for an unknown cause. So the zero of these shifts is unsure by about that much, and those from the blank were mostly more negative than the measured ones. This layer's mean shift is negative from the blank and positive from the stack with no layer, so the calculation doesn't show which way it moves a threshold.", "threshold_shift_of_all_cells_V": {"mean": -0.256, "standard_error": 0.078, "cells": 124, "mean_from_the_stack_with_no_layer": 0.012}, "r2SCAN": {"vacuum_step_hafnia_less_silica_eV": -2.292, "slab_gap_eV": 3.63, "highest_filled_state_shares": {"Si": 0.03, "O": 0.91, "Hf": 0.0, "Lu": 0.05, "Sc": 0.0}, "lowest_empty_state_shares": {"Si": 0.0, "O": 0.41, "Hf": 0.59, "Lu": 0.0, "Sc": 0.0}, "threshold_shift_V": -0.013, "largest_force_left_eV_per_angstrom": 0.091, "dopants": {"Lu": {"effective_coordination_number": 5.4, "oxygen_bond_angstrom": 2.213, "share_of_its_oxygens_on_Si": 0.79, "share_of_its_oxygens_on_Hf": 0.29}, "Sc": {"effective_coordination_number": 4.47, "oxygen_bond_angstrom": 2.076, "share_of_its_oxygens_on_Si": 0.44, "share_of_its_oxygens_on_Hf": 0.78}}, "Si_O_Si_bridges": 37, "oxygens_on_one_Si": 22, "O_O_bonds": 0}, "structure_from_the_learned_potentials": {"cell_angstrom": [10.5, 10.5, 29.0], "elements": "Si O Si Si Si O O Si O O Si O O O O O Si O Si O O O O Si O Si Si O O O O Si O O O Si Si Si O O O Si Si Si Si O Si O O O O O O Si O O Si O O O O O O O O O Si O O Si O O Hf Hf O O O O Hf O Hf O O O O O O O Hf O O O O Hf Hf O O O Hf Hf O O Hf Hf O O O Hf O O O O O O O Hf Hf O Hf O O O O O O O O Hf O Hf O Hf Hf O O Hf O Hf O Hf O Hf Hf O O Lu O O Lu O Sc O Sc O O O O O Lu O Lu Lu O Lu", "tags": "00010100000110000111010101100011010000111011011010101100001101001110101121222121112211121121222212212221221122112221221111221112121121122122111111111111111111111111", "positions_angstrom": [[4.517, 4.554, 6.238], [3.075, 4.313, 6.932], [4.161, 9.939, 6.256], [8.616, 0.035, 14.249], [8.043, 7.101, 6.321], [4.237, 0.752, 10.306], [4.951, 3.144, 5.582], [3.866, 0.668, 8.736], [1.1, 3.578, 8.599], [8.564, 9.489, 8.687], [5.426, 1.963, 6.599], [10.295, 9.351, 10.839], [6.9, 4.179, 15.267], [9.339, 2.092, 8.327], [1.422, 2.11, 6.491], [8.844, 5.83, 5.725], [1.598, 0.598, 7.072], [6.185, 6.967, 12.084], [3.43, 8.371, 12.627], [7.912, 0.085, 10.839], [9.036, 8.365, 6.383], [4.598, 4.853, 11.89], [6.899, 2.22, 7.165], [5.432, 3.483, 15.591], [2.257, 0.732, 8.55], [4.97, 6.267, 11.208], [8.742, 9.378, 10.277], [7.51, 6.721, 7.819], [4.508, 1.939, 7.953], [8.569, 0.456, 6.43], [8.293, 9.449, 15.49], [7.842, 6.934, 11.846], [5.689, 4.797, 7.345], [2.306, 1.127, 14.592], [2.621, 10.382, 6.036], [6.006, 6.187, 8.118], [9.541, 4.578, 6.44], [8.461, 1.982, 6.946], [4.398, 4.082, 14.479], [5.564, 6.099, 9.697], [8.142, 7.904, 10.618], [9.264, 9.726, 7.22], [1.528, 1.41, 15.991], [1.027, 9.056, 16.458], [1.624, 3.633, 7.046], [1.926, 9.036, 12.46], [0.49, 9.871, 12.2], [5.227, 0.574, 5.784], [2.57, 3.256, 12.645], [0.638, 4.596, 6.181], [7.572, 2.96, 11.859], [5.017, 7.252, 7.397], [9.683, 3.885, 13.209], [4.112, 3.681, 12.92], [9.304, 4.631, 8.074], [4.519, 5.859, 5.248], [5.155, 7.275, 5.77], [0.322, 10.137, 7.264], [7.184, 10.464, 13.451], [3.726, 7.312, 11.403], [6.736, 7.377, 5.386], [4.856, 2.262, 12.644], [4.384, 8.617, 5.349], [4.37, 9.854, 7.895], [8.313, 7.55, 13.242], [9.823, 3.562, 10.55], [8.819, 3.933, 11.814], [8.979, 3.137, 5.924], [5.35, 9.423, 15.753], [10.008, 3.449, 8.959], [4.483, 9.644, 12.592], [8.354, 5.464, 11.538], [3.672, 2.987, 22.232], [1.92, 8.886, 19.269], [8.916, 1.576, 21.747], [3.674, 1.615, 23.706], [1.925, 4.105, 21.93], [3.796, 8.263, 20.083], [0.174, 2.99, 22.228], [0.374, 3.118, 20.13], [5.334, 0.272, 19.905], [2.624, 6.262, 16.262], [5.421, 1.576, 21.746], [3.67, 6.874, 23.677], [3.423, 3.07, 20.091], [8.297, 4.175, 17.415], [5.211, 1.786, 18.588], [1.927, 9.362, 21.918], [5.347, 6.994, 19.558], [0.636, 2.735, 15.671], [7.173, 4.435, 23.751], [0.112, 8.341, 20.166], [3.669, 4.432, 23.752], [0.176, 8.245, 22.198], [5.421, 5.583, 23.316], [8.921, 4.102, 21.936], [7.198, 0.203, 20.345], [3.679, 9.671, 23.736], [8.926, 0.32, 23.324], [1.934, 1.75, 19.325], [5.421, 4.103, 21.94], [0.175, 4.435, 23.745], [7.176, 8.241, 22.203], [1.007, 5.93, 17.213], [0.172, 6.875, 23.67], [5.418, 6.83, 21.724], [1.665, 4.27, 18.176], [9.04, 0.33, 19.647], [5.43, 9.359, 21.921], [1.925, 6.834, 21.72], [7.121, 3.217, 20.119], [3.192, 0.174, 19.601], [7.17, 1.617, 23.708], [0.177, 9.672, 23.736], [0.175, 1.616, 23.697], [8.924, 3.755, 19.264], [3.677, 8.242, 22.2], [7.17, 6.875, 23.679], [5.334, 3.724, 19.179], [5.636, 9.792, 18.202], [5.357, 1.897, 15.747], [6.817, 7.145, 15.437], [8.917, 6.831, 21.721], [7.179, 9.672, 23.742], [8.219, 7.112, 17.414], [4.117, 5.372, 19.731], [9.074, 1.903, 18.562], [1.924, 5.583, 23.309], [6.582, 5.417, 18.974], [7.17, 2.989, 22.233], [0.673, 0.179, 19.398], [6.864, 5.6, 16.894], [8.922, 5.583, 23.311], [9.887, 5.629, 19.14], [7.137, 7.841, 20.073], [5.428, 0.321, 23.325], [1.929, 1.578, 21.745], [9.025, 7.449, 19.29], [8.925, 9.36, 21.919], [1.928, 0.321, 23.322], [9.012, 1.535, 14.596], [2.127, 5.048, 19.898], [6.96, 8.784, 17.003], [5.212, 4.198, 17.104], [3.908, 7.697, 14.03], [9.259, 7.401, 15.105], [5.394, 7.224, 17.517], [0.358, 8.14, 17.658], [6.143, 8.584, 13.872], [1.047, 0.894, 12.046], [3.868, 7.686, 16.073], [0.734, 8.212, 15.151], [4.526, 0.574, 16.888], [2.606, 9.105, 17.1], [0.578, 0.113, 16.369], [8.505, 9.395, 18.383], [2.527, 1.569, 17.3], [1.95, 6.779, 18.964], [0.807, 2.499, 13.456], [10.038, 5.54, 15.825], [6.548, 1.215, 11.799], [9.064, 3.52, 15.45], [9.884, 9.867, 13.399], [3.25, 0.905, 12.22]]}, "structure_after_r2SCAN": {"cell_angstrom": [10.5, 10.5, 29.0], "elements": "Si O Si Si Si O O Si O O Si O O O O O Si O Si O O O O Si O Si Si O O O O Si O O O Si Si Si O O O Si Si Si Si O Si O O O O O O Si O O Si O O O O O O O O O Si O O Si O O Hf Hf O O O O Hf O Hf O O O O O O O Hf O O O O Hf Hf O O O Hf Hf O O Hf Hf O O O Hf O O O O O O O Hf Hf O Hf O O O O O O O O Hf O Hf O Hf Hf O O Hf O Hf O Hf O Hf Hf O O Lu O O Lu O Sc O Sc O O O O O Lu O Lu Lu O Lu", "tags": "00010100000110000111010101100011010000111011011010101100001101001110101121222121112211121121222212212221221122112221221111221112121121122122111111111111111111111111", "positions_angstrom": [[4.517, 4.554, 6.238], [3.075, 4.313, 6.932], [4.161, 9.939, 6.256], [8.5, 0.034, 14.09], [8.043, 7.101, 6.321], [4.28, 0.739, 10.291], [4.951, 3.144, 5.582], [3.866, 0.668, 8.736], [1.1, 3.578, 8.599], [8.564, 9.489, 8.687], [5.426, 1.963, 6.599], [10.235, 9.177, 10.784], [6.788, 4.15, 15.106], [9.339, 2.092, 8.327], [1.422, 2.11, 6.491], [8.844, 5.83, 5.725], [1.598, 0.598, 7.072], [6.072, 6.951, 12.018], [3.354, 8.341, 12.495], [7.824, -0.129, 10.9], [9.036, 8.365, 6.383], [4.494, 4.813, 11.792], [6.899, 2.22, 7.165], [5.324, 3.46, 15.439], [2.257, 0.732, 8.55], [4.868, 6.232, 11.137], [8.679, 9.231, 10.25], [7.51, 6.721, 7.819], [4.508, 1.939, 7.953], [8.569, 0.456, 6.43], [8.202, 9.43, 15.322], [7.716, 6.84, 11.72], [5.689, 4.797, 7.345], [2.222, 1.07, 14.365], [2.621, 10.382, 6.036], [6.006, 6.187, 8.118], [9.541, 4.578, 6.44], [8.461, 1.982, 6.946], [4.264, 4.07, 14.364], [5.525, 6.068, 9.668], [8.064, 7.742, 10.456], [9.264, 9.726, 7.22], [1.456, 1.391, 15.759], [0.953, 9.042, 16.26], [1.624, 3.633, 7.046], [1.869, 9.05, 12.371], [0.403, 9.825, 12.093], [5.227, 0.574, 5.784], [2.455, 3.231, 12.505], [0.638, 4.596, 6.181], [7.473, 2.795, 11.6], [5.017, 7.252, 7.397], [9.464, 3.86, 13.106], [3.995, 3.642, 12.809], [9.304, 4.631, 8.074], [4.519, 5.859, 5.248], [5.155, 7.275, 5.77], [0.322, 10.137, 7.264], [7.048, 10.474, 13.35], [3.616, 7.273, 11.278], [6.736, 7.377, 5.386], [4.748, 2.223, 12.588], [4.384, 8.617, 5.349], [4.37, 9.854, 7.895], [8.271, 7.479, 13.071], [9.812, 3.543, 10.553], [8.644, 3.846, 11.688], [8.979, 3.137, 5.924], [5.251, 9.4, 15.603], [10.008, 3.449, 8.959], [4.417, 9.598, 12.45], [8.093, 5.334, 11.398], [3.609, 2.986, 22.024], [1.861, 8.89, 19.067], [8.853, 1.575, 21.538], [3.612, 1.614, 23.498], [1.862, 4.104, 21.722], [3.728, 8.264, 19.883], [0.111, 2.989, 22.019], [0.326, 3.129, 19.926], [5.294, 0.255, 19.722], [2.578, 6.239, 16.07], [5.358, 1.575, 21.538], [3.607, 6.873, 23.469], [3.347, 3.054, 19.886], [8.225, 4.184, 17.248], [5.157, 1.775, 18.421], [1.864, 9.36, 21.71], [5.27, 6.975, 19.36], [0.573, 2.717, 15.437], [7.11, 4.434, 23.542], [0.042, 8.35, 19.959], [3.606, 4.431, 23.544], [0.113, 8.244, 21.99], [5.358, 5.582, 23.108], [8.858, 4.101, 21.727], [7.153, 0.18, 20.188], [3.616, 9.67, 23.528], [8.863, 0.319, 23.116], [1.876, 1.752, 19.099], [5.358, 4.102, 21.732], [0.112, 4.434, 23.537], [7.113, 8.24, 21.994], [0.956, 5.922, 16.992], [0.109, 6.874, 23.462], [5.355, 6.829, 21.516], [1.597, 4.264, 17.96], [8.981, 0.314, 19.438], [5.367, 9.358, 21.713], [1.862, 6.833, 21.512], [7.059, 3.218, 19.925], [3.138, 0.175, 19.352], [7.107, 1.616, 23.499], [0.114, 9.671, 23.528], [0.112, 1.615, 23.489], [8.856, 3.747, 19.071], [3.614, 8.241, 21.992], [7.107, 6.874, 23.47], [5.253, 3.719, 18.99], [5.587, 9.765, 18.044], [5.258, 1.876, 15.605], [6.744, 7.124, 15.269], [8.854, 6.83, 21.512], [7.116, 9.67, 23.533], [8.15, 7.09, 17.235], [4.031, 5.365, 19.547], [9.012, 1.897, 18.369], [1.861, 5.582, 23.1], [6.494, 5.406, 18.789], [7.107, 2.987, 22.025], [0.615, 0.189, 19.213], [6.778, 5.594, 16.709], [8.86, 5.581, 23.103], [9.829, 5.617, 18.97], [7.071, 7.827, 19.87], [5.365, 0.319, 23.117], [1.866, 1.577, 21.536], [8.965, 7.437, 19.092], [8.862, 9.359, 21.711], [1.865, 0.32, 23.114], [8.924, 1.517, 14.455], [2.029, 5.044, 19.686], [6.895, 8.768, 16.831], [5.115, 4.184, 16.945], [3.836, 7.661, 13.884], [9.207, 7.389, 14.933], [5.319, 7.209, 17.33], [0.263, 8.118, 17.441], [6.069, 8.577, 13.723], [0.926, 0.849, 11.868], [3.803, 7.682, 15.904], [0.701, 8.186, 14.953], [4.446, 0.543, 16.745], [2.522, 9.094, 16.924], [0.51, 0.098, 16.164], [8.443, 9.392, 18.189], [2.456, 1.556, 17.067], [1.877, 6.776, 18.758], [0.636, 2.501, 13.213], [9.975, 5.521, 15.626], [6.341, 1.097, 11.566], [8.969, 3.504, 15.296], [9.786, 9.852, 13.281], [3.126, 0.857, 12.208]]}, "run_times": ["melt and quench of 2 cells with the learned potential PET-MAD, 64 runs (164 atoms): 2,024 to 5,140 s each on 4 vCPUs (AMD EPYC, Intel Xeon).", "r²SCAN relaxation, 128 runs (164 atoms): 130 to 1,020 s each on 16 vCPUs (AMD EPYC, Intel Xeon).", "HSE06 single point, 4 runs (164 atoms): 425 to 596 s each on 16 vCPUs (AMD EPYC)."]}